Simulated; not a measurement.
{"subject": "Segregation of Ni in place of Ru to the coincidence interface of RuAl(110) with Ta-terminated WC-type TaN(0001)", "series": ["Guests in place of Ru at the coincidence interface of RuAl(110) with Ta-terminated WC-type TaN(0001), in which the guest changes", "Ni in place of Ru at the interfaces of RuAl (CsCl type), in which the other material or the faces that meet changes"], "method": "Plane-wave PAW r²SCAN, at a cutoff of 510 eV, with no spin–orbit coupling, zero-point energy or entropy. The periodic cell has 284 sites and one guest for every 1.51 nm² of the interface, 10.3 Å from its images. Its size is fixed, and its second interface, whose atoms are held, is 13.0 Å away across the RuAl. The learned potential PET-MAD proposed forms at the interface from 58 starts. r²SCAN relaxed 7 of those forms, mostly the likeliest to be lowest. The perfect crystal, in a cell of 128 sites, was searched likewise. Throughout, the perfect crystal included, the guest replaces one Ru atom. It may prefer another sort of site, which isn't compared here. A guest beside a vacancy wasn't tried, and a large one may lie lower there. Nor was it tried on the sites of the TaN or inside that, where it may lie lower. Relaxations ran to 0.015 eV/Å, looser than the program's default, on 3 k-points with a Gaussian smearing of 0.25 eV. Each energy is a single point on 18 k-points, at a smearing of 0.15 eV, with a search for lower electronic states, extrapolated to no smearing. In those the program solves a few k-points and interpolates to the rest, which isn't its default, and the search's trials take a coarser mesh. The other cells' meshes are about as dense. The other methods are such single points on r²SCAN's lowest structures, scaled to their own volume of RuAl: PBEsol (480 eV, lengths × 0.9975) and RPBE (480 eV, lengths × 1.0131). Neighbours are an element's atoms up to 1.25 times as far as its nearest. A segregation energy is a form's energy less that of the guest's lowest form in the perfect crystal, so a negative one means that the interface binds it. Whether the guest would dissolve or precipitate isn't tested.", "known_errors": "In our tests on 6 cases at interfaces, twice the area moved the lowest segregation energy by 0.04 eV on average (8% of the mean size, and at most 0.11 eV), and the change in the work of separation by 0.07 eV on average (8% of the mean size, and at most 0.18 eV). Harder searches on other potentials found a form over 0.05 eV lower, in the bulk or at the interface, in none of 20 random cases, and on the faces in 4 of 20. None of those tests had a compound wire or SiO2. ", "lab_check": "Too few measurements could be compared to pass or fail our segregation energies at interfaces. Against the only one, a loosely measured enthalpy at Al's interface with Al₂O₃, r²SCAN bound the guest too weakly, by 57% of the measured size.", "clean_interface": {"method": "r²SCAN", "surface_cells_of_wire_and_partner": [6, 10], "angle_between_their_shortest_lattice_vectors_deg": 24.7, "wire_strain_percent": 0, "partner_principal_strains_percent": [1.6, -0.5], "wire_thickness_A": 13.0, "partner_thickness_A": 11.1, "wire_atoms_in_a_full_layer": 24, "wire_atoms_added_at_the_interface": 0, "wires_outer_layers": [{"atoms": 24, "spacing_from_the_partners_first_layer_A": 2.37}], "pairs_across_the_interface": {"Al-N": {"shortest_A": 3.94}, "Al-Ta": {"shortest_A": 2.65, "within_3.49_A": {"pairs_per_nm2": 17.2, "mean_A": 2.93}}, "Ru-N": {"shortest_A": 3.7}, "Ru-Ta": {"shortest_A": 2.45, "within_3.79_A": {"pairs_per_nm2": 31.8, "mean_A": 3.04}}}, "work_of_separation_J_m2": 5.07, "work_of_parting_one_layer_within_the_wire_J_m2": 4.23, "found_by": "learned potentials' searches over translations and the number of the wire's formula units, with the lowest forms relaxed in r²SCAN. The orientation and termination were chosen, and the interface was kept sharp."}, "in_the_perfect_crystal": [{"form": "in place of Ru", "r²SCAN": {"site_without_the_guest": {"neighbours": "8 Al at a mean 2.58 Å and 6 Ru at a mean 2.98 Å", "Voronoi_volume_A3": 13.3}, "guest_to_neighbours_A": {"Al": [2.59, 2.59, 2.59, 2.59, 2.59, 2.59, 2.59, 2.59], "Ru": [2.95, 2.95, 2.95, 2.95, 2.95, 2.95]}, "guest_Voronoi_volume_A3": 13.2, "largest_move_of_the_host_A": 0.03, "guest_Bader_charge_e": -1.07}}], "at_the_interface": [{"form": "in place of Ru, 3.4 Å from the plane", "such_places_per_nm2": 1.32, "r²SCAN": {"site_without_the_guest": {"neighbours": "8 Al at a mean 2.56 Å and 6 Ru at a mean 3.02 Å", "Voronoi_volume_A3": 13.1}, "guest_to_neighbours_A": {"Al": [2.4, 2.57, 2.58, 2.58, 2.59, 2.59, 2.61, 2.62], "Ru": [2.8, 2.88, 2.9, 2.99, 3.14, 3.2]}, "guest_Voronoi_volume_A3": 13.0, "largest_move_of_the_host_A": 0.08, "guest_Bader_charge_e": -1.22, "segregation_energy_eV": 0.03}}, {"form": "in place of Ru, 3.3 Å from the plane", "such_places_per_nm2": 1.32, "r²SCAN": {"site_without_the_guest": {"neighbours": "8 Al at a mean 2.59 Å and 6 Ru at a mean 3.01 Å", "Voronoi_volume_A3": 13.4}, "guest_to_neighbours_A": {"Al": [2.53, 2.57, 2.58, 2.6, 2.61, 2.62, 2.63, 2.63], "Ru": [2.9, 2.9, 2.93, 2.94, 3.0, 3.1]}, "guest_Voronoi_volume_A3": 13.3, "largest_move_of_the_host_A": 0.08, "guest_Bader_charge_e": -1.05, "segregation_energy_eV": 0.07}}, {"form": "in place of Ru, 3.4 Å from the plane", "such_places_per_nm2": 1.32, "r²SCAN": {"site_without_the_guest": {"neighbours": "8 Al at a mean 2.56 Å and 6 Ru at a mean 3.04 Å", "Voronoi_volume_A3": 13.1}, "guest_to_neighbours_A": {"Al": [2.37, 2.56, 2.58, 2.58, 2.59, 2.59, 2.6, 2.61], "Ru": [2.8, 2.88, 2.9, 2.99, 3.21, 3.24]}, "guest_Voronoi_volume_A3": 12.9, "largest_move_of_the_host_A": 0.08, "guest_Bader_charge_e": -1.3, "segregation_energy_eV": 0.11}}, {"form": "in place of Ru, 3.3 Å from the plane", "such_places_per_nm2": 1.32, "r²SCAN": {"site_without_the_guest": {"neighbours": "8 Al at a mean 2.59 Å and 6 Ru at a mean 3.02 Å", "Voronoi_volume_A3": 13.4}, "guest_to_neighbours_A": {"Al": [2.53, 2.58, 2.58, 2.6, 2.6, 2.62, 2.63, 2.64], "Ru": [2.89, 2.91, 2.94, 2.96, 3.0, 3.12]}, "guest_Voronoi_volume_A3": 13.4, "largest_move_of_the_host_A": 0.08, "guest_Bader_charge_e": -1.06, "segregation_energy_eV": 0.13}}, {"form": "in place of Ru, 3.3 Å from the plane", "such_places_per_nm2": 1.32, "r²SCAN": {"site_without_the_guest": {"neighbours": "8 Al at a mean 2.56 Å and 6 Ru at a mean 3.03 Å", "Voronoi_volume_A3": 13.1}, "guest_to_neighbours_A": {"Al": [2.4, 2.54, 2.56, 2.57, 2.59, 2.61, 2.61, 2.62], "Ru": [2.86, 2.91, 2.95, 2.99, 3.1, 3.14]}, "guest_Voronoi_volume_A3": 13.0, "largest_move_of_the_host_A": 0.06, "guest_Bader_charge_e": -1.25, "segregation_energy_eV": 0.23}}, {"form": "in place of Ru, 3.3 Å from the plane (the tightest site)", "such_places_per_nm2": 1.32, "r²SCAN": {"site_without_the_guest": {"neighbours": "8 Al at a mean 2.55 Å and 6 Ru at a mean 3.03 Å", "Voronoi_volume_A3": 13.0}, "guest_to_neighbours_A": {"Al": [2.39, 2.51, 2.56, 2.57, 2.59, 2.6, 2.61, 2.62], "Ru": [2.86, 2.91, 2.93, 2.98, 3.13, 3.14]}, "guest_Voronoi_volume_A3": 12.9, "largest_move_of_the_host_A": 0.05, "guest_Bader_charge_e": -1.31, "segregation_energy_eV": 0.23}}, {"form": "in place of Ru, 1.1 Å from the plane (the roomiest site)", "such_places_per_nm2": 1.32, "r²SCAN": {"site_without_the_guest": {"neighbours": "2 Ta at a mean 2.75 Å, 6 Al at a mean 2.64 Å and 4 Ru at a mean 3.07 Å", "Voronoi_volume_A3": 14.8}, "guest_to_neighbours_A": {"Ta": [2.52], "Al": [2.53, 2.54, 2.56, 2.58, 2.62, 2.72], "Ru": [2.78, 2.88, 3.05, 3.31]}, "guest_Voronoi_volume_A3": 14.4, "largest_move_of_the_host_A": 0.1, "guest_Bader_charge_e": -1.04, "segregation_energy_eV": 0.72}}], "lowest_form": {"segregation_energy_eV": {"r²SCAN": 0.03, "PBEsol": 0.0, "RPBE": 0.02}, "agreement": "In r²SCAN, PBEsol and RPBE the value is within 0.05 eV of zero."}, "structure": {"about": "The lowest form at the interface, relaxed in r²SCAN, in Å, from the guest outwards. The interface is normal to z.", "cell": [[5.965, 8.436, 0.0], [-11.931, 8.436, 0.0], [0.605, -0.431, 24.019]], "atoms": "Ni 0.00 0.00 0.00; Al -1.46 0.05 1.90; Al 1.45 -0.01 -2.12; Al -1.54 0.02 -2.06; Al -1.52 -2.08 0.08; Al 1.43 0.01 2.16; Al 1.42 -2.16 0.08; Al 1.46 2.16 0.10; Al -1.49 2.15 0.06; Ru 2.80 -0.01 0.04; Ru -0.03 2.09 -1.99; Ru -0.05 -2.09 -2.01; Ru -2.99 0.04 0.07; Ru -0.07 -2.07 2.36; Ru 0.03 2.14 2.38; Ru 2.92 2.11 -2.03; Ru 2.91 -2.12 -2.04; Ru -0.07 -0.01 -4.16; Ru -3.01 -2.09 -2.01; Ru -3.04 2.13 -1.97; Ru -0.12 -4.22 0.04; Ru -2.78 2.23 2.31; Ru -0.05 4.26 0.08; Ru 2.79 -2.19 2.39; Ru -2.92 -2.06 2.39; Ru 2.91 2.14 2.38; Ta -1.05 0.20 4.54; Al 4.32 -0.04 1.91; Al -1.55 2.12 -4.05; Al 4.34 -2.13 0.05; Al 1.44 2.10 -4.13; Al 4.40 2.07 0.08; Al 4.40 -0.01 -2.06; Al 1.37 -4.26 1.92; Al 1.44 -2.12 -4.15; Al -4.38 0.16 2.16; Al -1.55 -2.12 -4.13; Al 1.43 -4.23 -2.06; Al 1.44 4.23 -2.04; Al -4.46 -2.08 0.07; Al 1.48 4.27 1.94; Al -1.54 4.23 -2.02; Al -4.52 0.02 -2.03; Al -1.54 -4.22 -2.10; Al -1.55 -4.21 2.15; Al -4.50 2.16 0.16; Ta 1.41 -1.47 4.59; Al -1.42 4.39 2.17; Ta 1.65 1.52 4.58; Ru 2.94 -0.01 -4.19; Ru -3.04 0.01 -4.14; Ru -2.99 -4.21 0.04; Ru 2.93 -4.27 0.07; Ru -3.01 4.26 0.13; Ta -1.32 -2.71 4.58; Ta -0.81 3.08 4.60; Ru 5.89 -0.04 0.08; Ru -0.05 4.22 -4.13; Ru -0.05 -4.23 -4.18; Ru -5.98 0.04 0.13; Ta -3.80 -1.14 4.61; Ta -3.54 1.86 4.61; Ta 4.08 -0.15 4.55; N -0.34 -1.33 6.04; N -0.06 1.62 6.05; Al 1.37 -0.02 -6.23; Ta 1.10 -4.37 4.55; Al 4.42 2.10 -4.14; Al 4.42 -2.11 -4.16; Al -4.53 -2.10 -4.06; Al 4.42 -4.22 -2.05; Al -4.52 2.13 -4.08; Al -1.56 -0.03 -6.26; Ru 5.63 -2.21 2.33; N 2.36 -0.04 6.04; Al 1.36 -6.35 0.05; Al -4.53 4.24 -1.99; Ru -5.76 -1.98 2.32; Al 4.30 -4.40 2.19; Al -4.51 4.25 2.15; Ru -0.12 2.11 -6.21; Al -1.52 6.38 0.17; Ru 5.78 2.03 2.39; Ru 5.90 -2.11 -2.01; Ru 5.90 2.09 -2.04; Ru 2.91 4.21 -4.16; Ru -0.06 -2.15 -6.26; Ru 2.93 -4.22 -4.18; Ta 1.94 4.43 4.56; Ru -3.03 4.24 -4.11; Ru -0.06 6.35 -1.97; N -2.76 0.34 6.05; Ru -6.01 2.13 -1.97; Ta 3.84 -3.08 4.62; Ru -5.94 2.11 2.44; Ta 4.39 2.75 4.59; N 2.08 -2.97 6.05; Ru -2.98 2.13 -6.18; N 2.64 2.89 6.04; Ru 2.93 2.07 -6.26; Ru 5.88 -4.22 0.15; Ru 5.91 0.00 -4.18; Ru -3.10 -2.10 -6.20; Ru 2.92 -6.33 -2.01; N -3.04 -2.60 6.05; Ru 2.91 -2.12 -6.31; Ru -6.01 0.03 -4.11; Ru -3.03 6.34 -1.97; N -2.47 3.27 6.08; Ru 2.65 -6.44 2.34; Ta -3.15 4.81 4.61; Ru -2.98 6.34 2.45; N -0.62 -4.26 6.04; Ta -1.05 0.22 7.46; N 0.23 4.56 6.06; Al 7.27 -0.18 2.19; Ta -0.56 6.07 4.61; Al 1.42 4.19 -6.26; Al 7.40 -0.01 -2.04; Al 7.38 -2.13 0.15; Ta -6.13 0.59 4.61; Al -1.53 6.35 -4.08; Al 1.44 -6.32 -4.16; Al -1.61 -4.24 -6.23; Al -4.52 0.05 -6.24; Al -1.53 4.27 -6.24; Al 4.42 -0.03 -6.33; Ta 1.36 -1.44 7.47; Al 4.41 -6.36 0.15; Al 1.43 -4.24 -6.32; Al -7.51 0.02 -1.99; Al -7.49 0.03 2.14; Ta 1.65 1.50 7.47; N 4.78 -1.71 6.06; N 5.07 1.25 6.05; Ta -1.34 -2.72 7.47; Ta -0.76 3.16 7.49; Ta 6.51 -1.83 4.61; N -5.46 -0.95 6.08; N -5.16 2.04 6.08; Ta -5.83 3.65 4.61; Ta 6.82 1.14 4.62; Ta 3.52 -6.04 4.61; Ta -3.74 -1.06 7.49; Ru -6.01 4.24 -4.14; Ta -3.44 1.89 7.50; Al 1.36 2.07 -8.10; Ta 4.05 -0.17 7.46; Al -1.62 -2.15 -8.10; Ru -0.18 -0.07 -8.57; N 1.80 -5.93 6.06; Ta 1.07 -4.39 7.46; Al -1.54 2.12 -8.32; Al -4.46 4.25 -6.21; Al 4.45 -4.17 -6.31; Al 1.32 -2.29 -8.37; Al -4.53 6.35 -4.09; Al -7.51 2.13 -4.09; Ru -5.97 -2.10 -6.18; Ru 8.86 0.00 0.15; N 4.46 -4.66 6.11; Ru 5.89 2.10 -6.31; Ru 5.95 -2.08 -6.27; Ta 1.93 4.43 7.47; Ru -6.01 2.16 -6.21; Ru 2.66 -0.11 -8.51; Ta 3.75 -3.12 7.49; N -2.18 6.26 6.09; N -0.34 -1.31 8.91; N -0.04 1.63 8.92; Ta 4.34 2.78 7.47; Ru -3.05 0.04 -8.55; N 2.35 -0.03 8.91; N -4.81 5.02 6.09; N -2.74 0.35 8.93; Ru 2.97 -6.30 -6.28; Ru -3.03 6.38 -6.21; Ta -3.14 4.85 7.50; Al -4.48 2.16 -8.08; Ru -0.33 -4.32 -8.51; Ru -0.07 4.26 -8.55; Ta -2.85 7.87 4.61; Al 4.30 1.93 -8.37; N 2.05 -2.99 8.91; N 7.44 -0.44 6.11; Al 4.45 -2.09 -8.30; Ta -0.46 6.11 7.50; Al -7.44 0.03 -6.20; Al -4.53 -2.10 -8.32; Ta -6.12 0.63 7.50; N 2.64 2.91 8.91; Al 7.43 0.05 -6.30; N -3.03 -2.59 8.92; N -2.44 3.30 8.94; N -0.63 -4.25 8.91; Ru -3.03 8.46 -4.14; Ru 2.80 4.15 -8.57; N -7.79 0.80 6.09; Ru -2.94 4.26 -8.55; Ru 3.00 -4.21 -8.60; N 0.25 4.57 8.94; Ta 6.43 -1.87 7.50; Ta 6.73 1.09 7.49; Ta -5.81 3.60 7.50; N 4.74 -1.72 8.92; Ta 3.45 -6.09 7.50; N 5.03 1.23 8.91; Ru -5.92 0.05 -8.55; Al -1.50 6.38 -8.08; Ta -1.04 0.23 10.37; Ru 5.98 0.00 -8.60; N -5.43 -0.92 8.94; N -5.12 2.04 8.95; Al 1.47 -6.31 -8.30; Ta 1.36 -1.43 10.34; Ta 1.66 1.51 10.37; Ta -1.33 -2.71 10.37; N 1.75 -5.94 8.92; Ta -0.75 3.17 10.38; Ta 0.84 -0.96 -10.80; Ta -1.59 0.65 -10.76; Ta 1.09 1.96 -10.74; N 4.43 -4.69 8.93; Ta -3.73 -1.05 10.38; Ta 4.05 -0.17 10.35; Ta -3.44 1.89 10.40; Ru -5.76 4.35 -8.46; N -2.14 6.25 8.95; Ta -1.90 -2.26 -10.74; Ta -2.83 7.82 7.50; Ta 1.06 -4.39 10.35; N -4.82 5.00 8.94; Al -7.37 2.27 -8.32; Ta 3.51 0.31 -10.79; Ta -1.34 3.62 -10.75; Al -4.39 6.49 -8.32; Ta 3.74 -3.13 10.36; Ta 1.95 4.45 10.37; Ta 0.53 -3.91 -10.79; Ta 3.11 -2.66 -10.77; Ta 4.34 2.78 10.34; Ta -4.32 -0.60 -10.75; N 7.41 -0.47 8.93; Ta -4.04 2.31 -10.71; N -0.31 -1.29 11.78; Ta -3.14 4.85 10.39; Ta 1.40 4.87 -10.76; N -7.81 0.78 8.94; N -0.03 1.64 11.80; Ta 3.83 3.26 -10.80; N 2.39 -0.02 11.78; Ta -0.46 6.11 10.40; Ta -6.13 0.63 10.39; N -2.73 0.35 11.81; Ru -8.74 0.13 -8.46; N 2.07 -2.96 11.73; Ta 5.79 -1.50 -10.76; Ta 6.41 -1.89 10.37; Ta 6.72 1.09 10.36; Ta -5.83 3.58 10.38; N 2.68 2.93 11.78; N -3.01 -2.58 11.80; Ta 6.09 1.56 -10.77; Ta 2.81 -5.72 -10.76; N -2.45 3.30 11.81; Ta 3.43 -6.11 10.37; N -0.59 -4.24 11.78; Ta -3.81 5.19 -10.76; Ta -1.06 6.53 -10.71; N 0.25 4.57 11.81; Ta -6.79 0.97 -10.76; N 4.74 -1.72 11.76; N 5.05 1.26 11.73; N -5.43 -0.92 11.81; N -5.15 2.02 11.82; Ta -6.54 3.98 -10.76; Ta -2.84 7.80 10.38; N 1.75 -5.94 11.76; N 4.38 -4.70 11.78; N -2.16 6.24 11.82; N -4.86 4.96 11.79; N 7.36 -0.48 11.78; Ta -3.55 8.19 -10.76; N -7.85 0.74 11.79"}, "run_times": ["relaxations with the learned potential PET-MAD, which propose the guest's sites, 2 runs (128 to 284 atoms): 53 to 341 s each on 16 vCPUs (AMD EPYC).", "r²SCAN relaxation, 2 runs (128 atoms): 128 to 1,177 s each on 8 vCPUs (AMD EPYC, Intel Xeon).", "r²SCAN single point, with a search for lower electronic states, in the DFT code, 2 runs (128 to 284 atoms): 37 to 94 s each on one H200.", "r²SCAN single point, with a search for lower electronic states, in the DFT code (128 atoms): 313 s on 16 vCPUs (Intel Xeon).", "PBEsol stresses of the perfect crystal, for its lattice, in the DFT code (2 atoms): 5 s on 16 vCPUs (AMD EPYC).", "PBEsol single point, with a search for lower electronic states, in the DFT code (128 atoms): 113 s on 16 vCPUs (AMD EPYC).", "PBEsol single point, with a search for lower electronic states, in the DFT code, 2 runs (128 to 284 atoms): 22 to 55 s each on one H200.", "RPBE stresses of the perfect crystal, for its lattice, in the DFT code (2 atoms): 5 s on 16 vCPUs (AMD EPYC).", "RPBE single point, with a search for lower electronic states, in the DFT code (128 atoms): 137 s on 16 vCPUs (AMD EPYC).", "RPBE single point, with a search for lower electronic states, in the DFT code, 2 runs (128 to 284 atoms): 24 to 55 s each on one H100.", "r²SCAN relaxation (284 atoms): 19 s on one H200.", "r²SCAN relaxation, 2 runs (284 atoms): 657 to 1,718 s each on 32 vCPUs (AMD EPYC, Intel Xeon).", "r²SCAN relaxation, in which at least one calculation stopped for want of memory, 5 runs: 542 to 1,471 s each on 32 vCPUs (AMD EPYC, Intel Xeon).", "r²SCAN relaxation, 6 runs (284 atoms): 21 to 49 s each on one H100.", "r²SCAN single point, with a search for lower electronic states, in the DFT code, 7 runs (284 atoms): 72 to 91 s each on one H100.", "PBEsol single point, with a search for lower electronic states, in the DFT code (284 atoms): 56 s on one H100.", "RPBE single point, with a search for lower electronic states, in the DFT code (284 atoms): 50 s on one H200."]}